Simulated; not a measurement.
{"formula": "YPdSb", "space_group": "F-43m", "property": "phonon spectrum", "method": {"name": "harmonic phonons by finite displacements in r²SCAN", "program": "The DFT code for the forces and phonopy 4.13 for the interpolation, with our own scripts for the force constants and sums", "known_error": "In our tests of r²SCAN on insulators without moments, the highest optical frequency at Γ, without any longitudinal shift, was typically 1.3% from the measured one (91 crystals) and the entropy at 298 K 1.2% (62), with nine in ten within about 6 and 4%, but one soft polar mode was 30% too low."}, "notes": ["The force constants are from frozen waves at 6 distinct wavevectors, on a superlattice that is at least 13 Å across.", "The sums over the modes are given whether or not the crystal survives to each temperature, and leave out anharmonicity and thermal expansion.", "An instability between the calculated wavevectors could be missed, as could a weak one to a uniform strain.", "The Debye temperature is that of a Debye spectrum with the same mean frequency, and can lie far from the usual one, which rests on the sound waves.", "The dispersion's lines are in the reciprocal axes of the conventional cell, and run from Γ up to the wave that doubles the primitive cell. A point with * is interpolated, which is least sure for the lowest branches, and can make a real mode imaginary. Without the LO–TO splitting, its longitudinal modes may be too low at ζ = 0, and any interpolated point is less sure.", "The values leave out spin–orbit coupling."], "caution": "Some of these results are doubtful; see the notes after them.", "structure": {"cell": {"a": 6.575}, "sites": [["Y", "4a", 0, 0, 0], ["Pd", "4c", 0.25, 0.25, 0.25], ["Sb", "4b", 0.5, 0.5, 0.5]], "relaxed_in": "r²SCAN", "starting_structure": "a calculated one from the Materials Project"}, "values": {"has_imaginary_modes": false, "highest_frequency_cm-1": 187, "optical_frequencies_at_gamma_cm-1": [142, 142, 142, 174, 174, 174], "frequencies_at_zone_boundary_cm-1": {"L": [77, 77, 116, 133, 133, 144, 167, 167, 187], "X": [98, 98, 108, 108, 108, 125, 182, 182, 185]}, "dispersion_cm-1": {"(ζ, 0, 0)": {"ζ = 0": [0, 0, 0, 142, 142, 142, 174, 174, 174], "ζ = 1/4*": [31, 31, 56, 139, 139, 142, 173, 176, 176], "ζ = 1/2": [59, 59, 100, 132, 132, 136, 174, 179, 179], "ζ = 3/4*": [82, 82, 116, 121, 121, 123, 181, 181, 181], "ζ = 1": [98, 98, 108, 108, 108, 125, 182, 182, 185]}, "(ζ, ζ, 0)": {"ζ = 0": [0, 0, 0, 142, 142, 142, 174, 174, 174], "ζ = 1/4*": [42, 44, 78, 135, 139, 143, 169, 176, 180], "ζ = 1/2": [75, 81, 114, 118, 135, 145, 165, 174, 185], "ζ = 3/4*": [94, 100, 105, 110, 117, 140, 175, 177, 186], "ζ = 1": [98, 98, 108, 108, 108, 125, 182, 182, 185]}, "(ζ, ζ, ζ)": {"ζ = 0": [0, 0, 0, 142, 142, 142, 174, 174, 174], "ζ = 1/8*": [27, 27, 50, 139, 142, 142, 173, 173, 177], "ζ = 1/4*": [51, 51, 93, 134, 140, 140, 171, 171, 183], "ζ = 3/8*": [69, 69, 115, 136, 136, 136, 168, 168, 187], "ζ = 1/2": [77, 77, 116, 133, 133, 144, 167, 167, 187]}}, "density_of_states": {"bin_width_cm-1": 10, "percent_of_modes": [0, 0, 0, 1, 1, 2, 3, 5, 7, 6, 5, 13, 8, 10, 8, 0, 7, 14, 12]}, "mean_frequency_cm-1": 131, "mean_frequency_by_element_cm-1": {"Y": 152, "Pd": 116, "Sb": 127}, "debye_temperature_of_the_mean_frequency_K": 252, "widest_gap_cm-1": 15, "branch_groups": [{"branches": 6, "range_cm-1": [0, 149], "kinetic_energy_percent": {"Sb": 42, "Pd": 41, "Y": 17}}, {"branches": 3, "range_cm-1": [164, 187], "kinetic_energy_percent": {"Y": 67, "Pd": 18, "Sb": 16}}], "zero_point_energy_meV_per_atom": 24.4, "vibrational_free_energy_meV_per_atom": {"50 K": 24, "100 K": 19, "200 K": -4, "298 K": -38, "600 K": -187, "1000 K": -444}, "vibrational_entropy_J_per_K_mol_atoms": {"50 K": 4.2, "100 K": 14.0, "200 K": 28.7, "298 K": 38.1, "600 K": 55.2, "1000 K": 67.9}, "isochoric_heat_capacity_J_per_K_mol_atoms": {"50 K": 9.3, "100 K": 18.5, "200 K": 23.0, "298 K": 24.1, "600 K": 24.7, "1000 K": 24.9}, "isochoric_specific_heat_at_298_K_J_per_g_K": 0.228, "mean_on_site_force_constant_N_per_m": {"Y": 129, "Pd": 92, "Sb": 123}, "rms_displacement_along_one_axis_at_298_K_Å": {"Y": 0.077, "Pd": 0.087, "Sb": 0.075}, "rms_displacement_along_one_axis_at_0_K_Å": {"Y": 0.038, "Pd": 0.039, "Sb": 0.035}}, "ground_state": {"method": "r²SCAN", "program": "dft", "energy_above_hull_meV_per_atom": 0, "magnetic_order": "none"}, "notes_on_the_results": {"notes": ["With so small a gap the electrons are smeared by 0.15 eV, as a metal's are, which can put some of them across it.", "The band gap in r²SCAN is too small for Born charges, so the LO–TO splitting is left out near Γ, and the top of each band of modes may be too low. So may the highest frequency, and any gap between the bands may be too wide or not be real.", "The zone's boundary is listed only where a wave doubles the cell. The softest mode there has 59% of its kinetic energy on Pd, 21% on Y and 20% on Sb, and moves the atoms mostly across the wavevector. Pd moves furthest.", "The remaining notes are on the crystal's structure and ground state.", "Without spin–orbit coupling, a narrow gap in r²SCAN of a compound of Sb, Te, Hg or Tl can be too wide as well as too narrow."]}, "run_times": {"this_property": ["r²SCAN single point (3 atoms, 3,456 k-points): 12 s on 4 vCPUs (AMD EPYC).", "r²SCAN single point, 14 runs: from 25 s (3 atoms, 3,456 k-points) to 1.9 min (12 atoms, 864 k-points) on 16 vCPUs (AMD EPYC), summing to 16 min.", "phonopy, phonon spectrum and thermal properties from given force constants (3 atoms): 2 s on 4 vCPUs (Intel Xeon).", "phonopy, phonon density of states from given force constants (3 atoms): 2 s on 4 vCPUs (Intel Xeon).", "phonopy, phonon dispersion from given force constants (3 atoms): 1 s on 4 vCPUs (Intel Xeon).", "Together these used 4.4 vCPU-hours."]}}